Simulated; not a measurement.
{"formula": "MgGaCrO4", "space_group": "P4_122", "property": "band gap", "method": {"name": "HSE06, without phonons or spin–orbit coupling", "program": "dft", "known_error": "In our tests on 44 magnetic insulators of 3d metals, HSE06 missed the measured gap, mostly an edge of absorption, by 0.7 eV on average, and was usually too wide."}, "notes": ["Whether the gap is direct is judged in the zone of the magnetic cell, which is twice as large as the crystal's primitive cell and folds its bands.", "Excitations within a partly filled d shell can absorb light far below this gap.", "The remaining notes are on the crystal's structure and ground state.", "r²SCAN+U can choose the wrong magnetic order, or give one to a crystal that really has none."], "structure": {"cell": {"a": 5.855, "c": 8.26}, "sites": [["Mg", "4a", 0, 0.2472, 0], ["Ga", "4c", 0.2501, 0.2501, 0.375], ["Cr", "4b", 0.5, 0.2489, 0], ["O", "8d", 0.0127, 0.2578, 0.7511], ["O", "8d", 0.2566, 0.4898, 0.9912]], "relaxed_in": "r²SCAN+U (U = 1 eV on Cr)", "starting_structure": "a calculated one from the Open Quantum Materials Database"}, "values": {"band_gap_eV": 4.78, "gap_type": "indirect", "least_direct_gap_eV": 4.83, "sizes_of_the_largest_moments_within_atomic_spheres_μB": {"Cr": 2.45}}, "ground_state": {"method": "r²SCAN+U", "program": "dft", "energy_above_hull_meV_per_atom": 0, "band_gap_eV": 3.47, "magnetic_order": "antiferromagnetic"}, "run_times": {"this_property": ["HSE06 single point with band energies (56 atoms, 8 k-points, bands at 3 k-points, spin-polarised): 1.9 min on 32 vCPUs (AMD EPYC)."]}}